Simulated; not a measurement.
{"formula": "Be4WO7", "space_group": "F-43m", "property": "effective masses", "method": {"name": "r²SCAN without spin–orbit coupling or phonons, as the bare bands' conductivity masses, averaged over each edge's carriers at 300 K", "program": "The DFT code and BoltzTraP2 26.3.1", "known_error": "In our tests against HSE06 with spin–orbit coupling, r²SCAN's mean masses were 8% off for the electrons of 12 semiconductors and 13% off for the holes of nine, which were mostly too light."}, "notes": ["The distance to the next band is the least at one k-point, among the states within 0.1 eV of the edge.", "Spin–orbit coupling on its heavy atoms can change the masses markedly.", "The remaining notes are on the crystal's structure and ground state.", "In a wide-gap oxide of Ti, V, Nb, Ta, Mo or W, the gap in r²SCAN is typically 0 to 15% below the measured edge of absorption, by our tests."], "caution": "Some of these results are doubtful; see the notes after them.", "structure": {"cell": {"a": 7.59}, "sites": [["Be", "16e", 0.3744, 0.3744, 0.3744], ["W", "4a", 0, 0, 0], ["O", "4c", 0.25, 0.25, 0.25], ["O", "24f", 0.2527, 0, 0]], "relaxed_in": "r²SCAN", "starting_structure": "a calculated one, made by putting other elements into a structure from the Materials Project or the Crystallography Open Database and relaxing it with the learned potential PET-OMat"}, "values": {"electron_mass_mₑ": 1.4, "electron_density_of_states_mass_mₑ": 5.1, "effective_density_of_conduction_states_at_300_K_per_cm3": 2.9e+20, "conduction_bottom_at": "X", "distance_to_the_next_conduction_band_eV": 0.0, "hole_mass_mₑ": 2.8, "hole_density_of_states_mass_mₑ": 6.5, "effective_density_of_valence_states_at_300_K_per_cm3": 4.1e+20, "valence_top_at": "Γ", "distance_to_the_next_valence_band_eV": 0.0}, "ground_state": {"method": "r²SCAN", "program": "dft", "energy_above_hull_meV_per_atom": 36, "magnetic_order": "none"}, "notes_on_the_results": {"notes": ["Three bands meet at the valence top, to within 5 meV.", "With spin–orbit coupling the conduction bottom is at Γ, so the electrons' masses may differ from these."]}, "run_times": {"this_property": ["r²SCAN single point with band energies, 3 runs (12 atoms, 5×5×5 k-mesh): from 7 s (bands at 29 k-points) to 25 s (bands at 133 k-points) on 4 vCPUs (Intel Xeon), summing to 42 s.", "r²SCAN single point with band energies, 2 runs (12 atoms, 5×5×5 k-mesh, bands at 320 k-points): 16 to 17 s each on 16 vCPUs (Intel Xeon).", "BoltzTraP2, band interpolation and Boltzmann transport (12 atoms, 6 bands, 299 irreducible k-points): 6 s on 4 vCPUs (AMD EPYC).", "Together these used 12 vCPU-minutes."]}}